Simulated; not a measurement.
{"formula": "Ba3Pd3Ge", "space_group": "Cmcm", "property": "electric field gradients and quadrupole couplings", "method": {"name": "r²SCAN", "program": "our DFT code", "known_error": "In our tests on 74 crystals, 83 quadrupole couplings of various elements lay typically 10% from the measured ones, and within 25% four times in five, though small ones can be far off."}, "notes": ["The gradients are for atoms at rest. Vzz is the tensor's principal value of largest size. A coupling is the size of eQVzz/h, for the isotope's tabulated quadrupole moment Q (Stone, IAEA, INDC(NDS)-0833, 2021). A site's number counts its element's sites in the structure's order."], "caution": "Some of these results are doubtful; see the notes after them.", "values": {"sites": {"Ba1": {"Vzz_1e21_V_per_m2": -7.38, "asymmetry": 0.38, "Vzz_axis": "along c", "isotope": "137Ba", "quadrupole_coupling_size_MHz": 42.1, "highest_NQR_line_MHz": 21.5}, "Ba2": {"Vzz_1e21_V_per_m2": 12.7, "asymmetry": 0.99, "isotope": "137Ba", "quadrupole_coupling_size_MHz": 72.2, "highest_NQR_line_MHz": 41.6}, "Pd1": {"Vzz_1e21_V_per_m2": -10.7, "asymmetry": 0.88, "isotope": "105Pd", "quadrupole_coupling_size_MHz": 171, "highest_NQR_line_MHz": 46.2}, "Pd2": {"Vzz_1e21_V_per_m2": 9.02, "asymmetry": 0.55, "isotope": "105Pd", "quadrupole_coupling_size_MHz": 144, "highest_NQR_line_MHz": 41.0}, "Ge": {"Vzz_1e21_V_per_m2": -2.79, "asymmetry": 0.68, "isotope": "73Ge", "quadrupole_coupling_size_MHz": 13.2, "highest_NQR_line_MHz": 2.12}}}, "structure": {"cell": {"a": 4.422, "b": 11.634, "c": 14.997}, "sites": [["Ba", "4c", 0, 0.0085, 0.25], ["Ba", "8f", 0, 0.2731, 0.6028], ["Pd", "4c", 0, 0.3174, 0.25], ["Pd", "8f", 0, 0.4409, 0.0816], ["Ge", "4a", 0, 0, 0]], "relaxed_in": "r²SCAN", "starting_structure": "a guess, made by putting other elements into a known structure and scaling its cell"}, "ground_state": {"method": "r²SCAN", "program": "our DFT code", "energy_above_hull_meV_per_atom": 89, "magnetic_order": "none"}, "notes_on_the_results": {"notes": ["The gradient at Pd1 and Pd2 is what is left of large parts that cancel. In our repeats of gradients over 0.3 × 10²¹ V/m² that passed our other checks, our DFT code's and VASP's sizes differed by over a quarter at 3 of 36 sites of Pd and 12 of 55 of Pt.", "At Pd1, Pd2 and Ge, a coarser mesh of k-points may change the gradient by up to a quarter, or by 0.04 × 10²¹ V/m² where it is small.", "Where the asymmetry is near 1, Vzz's sign and axis say little."]}, "run_times": {"this_property": ["Our DFT code, r²SCAN single point with electric field gradients, 2 runs (14 atoms): 29 s (288 k-points) and 37 s (480 k-points) on 16 vCPUs (Intel Xeon)."]}}